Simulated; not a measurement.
{"formula": "K2WOCl5", "space_group": "I4mm", "property": "relaxed structure and formation energy", "method": {"name": "r²SCAN+U+rVV10 (U = 3 eV on W)", "program": "dft", "known_error": "On oxides and halides with a U in our tests, it missed measured formation enthalpies by 0.03 eV per atom and volumes by 2% on average. Its competing phases and elements may have used any of our builds. Put on one zero, their energies agreed within 0.13 meV per atom in nine of ten, but about one magnetic run in fifty ended in another state."}, "notes": ["A learned potential took the relaxation's first steps, and DFT finished it. No distortion of lower symmetry was looked for, except any that an order of spins or orbitals brings, so the crystal may be unstable against one.", "The values with spin–orbit coupling rest on a further run, with no atom moved and the spins started along c. All the others leave it out.", "The hull is built from a list of measured and predicted phases of these elements, in the same method. Most of those were relaxed by a learned potential and then loosely by DFT, which in a few left the potential's cell as it was.", "The energies of the metals with a U, and of O₂, F₂ and Cl₂, each have a shift that is fitted to measured formation enthalpies.", "A label such as Cl1 counts that element's sites, in the structure's order.", "The formation energy is relative to bcc K, W's fitted energy, O₂'s fitted energy and Cl₂'s fitted energy.", "Our list of phases has no other structure of this formula, so none was compared.", "Its gap is called direct or indirect in the zone of the magnetic cell, which is twice as large as the crystal's primitive cell and folds its bands.", "The formation energy isn't corrected for spin–orbit coupling.", "The magnetic orders were compared without spin–orbit coupling, which is strong on W, and can change which is lowest.", "r²SCAN+U+rVV10 can choose the wrong magnetic order, or give one to a crystal that really has none.", "A U can give moments to a compound with one d electron that really has none, as it does the metal SrVO₃, and VO₂, whose ions really pair."], "caution": "Some of these results are doubtful; see the notes after them.", "values": {"formation_energy_eV_per_atom": -1.772, "energy_above_hull_meV_per_atom": 0, "band_gap_eV": 3.03, "gap_is_direct": true, "least_direct_gap_eV": 3.03, "density_g_per_cm3": 3.39, "volume_Å3_per_atom": 24.76, "magnetic_order": "antiferromagnetic", "kind_of_order_is_decided_in_this_method": true, "net_moment_μB_per_formula_unit": 0.0, "band_gap_with_spin_orbit_eV": 2.93, "dimensions_of_bonding": 3, "is_polar": true, "nearest_neighbours_Å": {"W–O": 1.71, "W–Cl": 2.4, "K–Cl": 3.36}, "neighbours": {"K": "10 Cl (4 at 3.36, 4 at 3.39 and 2 at 3.46 Å) and 2 O at 3.49 Å [KCl₁₀O₂ cuboctahedron]", "W": "1 O at 1.71 Å and 5 Cl (4 at 2.40 and 1 at 2.51 Å) [WOCl₅ octahedron, uneven bonds, angles 84 to 96°]", "O": "1 W at 1.71 Å and 4 K at 3.49 Å", "Cl1": "1 W at 2.51 Å and 4 K at 3.46 Å", "Cl2": "1 W at 2.40 Å and 4 K (2 at 3.36 and 2 at 3.39 Å)"}, "lowest_mixture_of_other_formulas": [{"formula": "K2WCl6", "space_group": "Fm-3m", "share_of_atoms": 0.5, "formation_energy_eV_per_atom": -1.645, "structure_is_from": "the Materials Project"}, {"formula": "KCl", "space_group": "Fm-3m", "share_of_atoms": 0.222, "formation_energy_eV_per_atom": -2.232, "structure_is_from": "the Materials Project"}, {"formula": "WOCl4", "space_group": "I4", "share_of_atoms": 0.167, "formation_energy_eV_per_atom": -1.233, "structure_is_from": "the Materials Project"}, {"formula": "WO3", "space_group": "P2_1/c", "share_of_atoms": 0.111, "formation_energy_eV_per_atom": -2.194, "structure_is_from": "the Materials Project"}], "energy_above_that_mixture_meV_per_atom": -4}, "structure": {"cell": {"a": 6.925, "c": 9.291}, "sites": [["K", "4b", 0, 0.5, 0], ["W", "2a", 0, 0, 0.2273], ["O", "2a", 0, 0, 0.0436], ["Cl", "2a", 0, 0, 0.4976], ["Cl", "8c", 0.2442, 0.2442, 0.2522]], "relaxed_in": "r²SCAN+U+rVV10 (U = 3 eV on W)", "before_relaxation": {"source": "a calculated one from the Alexandria database", "space_group": "I4mm", "cell": {"a": 7.115, "c": 9.851}, "sites": [["K", "4b", 0, 0.5, 0], ["W", "2a", 0, 0, 0.2336], ["O", "2a", 0, 0, 0.055], ["Cl", "2a", 0, 0, 0.4889], ["Cl", "8c", 0.2413, 0.2413, 0.2534]]}}, "notes_on_the_results": {"notes": ["The relaxed crystal is itself among the listed phases, one from Alexandria.", "Occupations of the d shells' natural orbitals, out of 1 for each spin, with U = 3 eV on W: W, majority 0.99, 0.44, 0.39, 0.35 × 2 and minority 0.40, 0.38, 0.31 × 2, 0.16.", "The electrons with a U may settle in several states, and this is the lowest that a search found in this cell.", "The gap in r²SCAN+U+rVV10 may be too narrow, but a U on Mo or W can also open a gap in a crystal that is really a metal."]}, "run_times": {"relaxation_and_ground_state": ["The learned potential PET-MAD, first guess at the structure, which DFT may not use (9 atoms): 18 s on 4 vCPUs (AMD EPYC).", "r²SCAN+U+rVV10 single point, 11 runs: from 5 s (9 atoms, 3×3×3 k-mesh, light settings) to 24 s (18 atoms, 16 k-points, spin-polarised, light settings) on 4 vCPUs (Intel Xeon), summing to 3.0 min.", "r²SCAN+U+rVV10 single point (18 atoms, 96 k-points, spin-polarised): 22 s on 16 vCPUs (AMD EPYC).", "r²SCAN+U+rVV10 search for the lowest filling of the orbitals, 2 runs (spin-polarised, light settings): 15 s (9 atoms, 16 k-points) and 48 s (18 atoms, 8 k-points) on 4 vCPUs (Intel Xeon).", "r²SCAN+U+rVV10 relaxation (9 atoms, 75 k-points, spin-polarised, 6 steps): 15 s on 16 vCPUs (AMD EPYC).", "r²SCAN+U+rVV10 single point with band energies, 4 runs (18 atoms, spin-polarised): from 8 s (16 k-points, bands at 10 k-points) to 73 s (96 k-points, bands at 42 k-points) on 16 vCPUs, summing to 2.1 min.", "r²SCAN+U+rVV10+SOC single point with band energies, 2 runs (18 atoms, 16 k-points): 33 s (with a search for the band edges over many further k-points) and 40 s (bands at 10 k-points) on 16 vCPUs (Intel Xeon).", "Together these used 81 vCPU-minutes."]}}